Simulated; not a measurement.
{"formula": "SrLaPd10", "space_group": "Pmmm", "property": "Bader charges", "method": {"name": "r²SCAN, with Bader's analysis of the density", "program": "our DFT code", "known_error": "In our tests on over 100 crystals, our DFT code's and VASP's mean charges of an element differed by 0.01 e in the median, and by about 0.3 e at most, in perchlorates, where our DFT code's match a calculation with all the electrons."}, "notes": ["A Bader charge is not an oxidation state: in a salt it's usually smaller, and in an alloy it also counts how the atoms share the space.", "Our own script averages the atoms' charges, and gives any maximum of the density on a bond between two like atoms of a non-metal or metalloid to those atoms.", "Electrons between the atoms, as in an electride, count as an atom's unless the density has a maximum there."], "structure": {"cell": {"a": 4.43, "b": 5.386, "c": 9.304}, "sites": [["Sr", "1a", 0, 0, 0], ["La", "1g", 0, 0.5, 0.5], ["Pd", "1d", 0.5, 0, 0.5], ["Pd", "1f", 0.5, 0.5, 0], ["Pd", "2q", 0, 0, 0.3374], ["Pd", "2r", 0, 0.5, 0.1721], ["Pd", "4v", 0.5, 0.251, 0.2522]], "relaxed_in": "r²SCAN", "starting_structure": "a calculated one from the Alexandria database"}, "values": {"mean_charges_e": {"Sr": 1.44, "La": 1.71, "Pd": -0.32}, "mean_basin_volumes_Å3": {"Sr": 17.9, "La": 20.9, "Pd": 18.3}}, "ground_state": {"method": "r²SCAN", "program": "our DFT code", "energy_above_hull_meV_per_atom": 0, "magnetic_order": "none"}, "run_times": {"this_property": ["Our DFT code, r²SCAN single point with Bader charges (12 atoms, 392 k-points): 61 s on 4 vCPUs (AMD EPYC)."]}}